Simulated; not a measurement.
{"formula": "Bi3Mn2Sb3O14", "space_group": "R-3m", "property": "effective masses", "method": {"name": "r²SCAN+U without spin–orbit coupling or phonons, as the bare bands' conductivity masses, averaged over each edge's carriers at 300 K", "program": "The DFT code and BoltzTraP2 26.3.1"}, "notes": ["A carrier's mass is the harmonic mean over directions.", "The distance to the next band is the least at one k-point, among the states within 0.1 eV of the edge.", "A density-of-states mass is that of one band with both spins which would hold as many carriers.", "Spin–orbit coupling on its heavy atoms can change the masses markedly.", "The moments are held in their order, which a real crystal may have lost at 300 K. Another order, even of nearly the same energy, can halve or double a heavy mass.", "These masses can depend strongly on the U, and with the same U two codes differed by a quarter in one of our tests. Real carriers in such a crystal may hop as small polarons, which are left out.", "Coordinates of k are in the reciprocal axes of the conventional cell.", "The remaining notes are on the crystal's structure and ground state.", "In our tests on oxides of divalent Mn or Ni, the gap in r²SCAN with a U was mostly too narrow, by up to 1.8 eV.", "With spin–orbit coupling a gap in r²SCAN+U is usually too narrow, so it needn't be nearer the real one than the gap without.", "r²SCAN+U can choose the wrong magnetic order, or give one to a crystal that really has none."], "caution": "Some of these results are doubtful; see the notes after them.", "structure": {"cell": {"a": 7.469, "c": 17.813}, "sites": [["Bi", "9d", 0.5, 0, 0.5], ["Mn", "3a", 0, 0, 0], ["Mn", "3b", 0, 0, 0.5], ["Sb", "9e", 0.5, 0, 0], ["O", "6c", 0, 0, 0.1132], ["O", "18h", 0.1329, 0.8671, 0.6841], ["O", "18h", 0.148, 0.852, 0.4422]], "relaxed_in": "r²SCAN+U (U = 1.7 eV on Mn)", "starting_structure": "a calculated one from the Materials Project"}, "values": {"electron_mass_mₑ": 0.62, "electron_masses_by_direction_mₑ": {"in the ab plane": 0.54, "along c": 0.92}, "electron_density_of_states_mass_mₑ": 0.38, "effective_density_of_conduction_states_at_300_K_per_cm3": 5.9e+18, "conduction_bottom_at": "zone-boundary point k = (0, 0, 1.5)", "distance_to_the_next_conduction_band_of_its_spin_eV": 0.67, "distance_to_the_conduction_bottom_of_the_other_spin_eV": 0.21, "hole_mass_mₑ": 3.0, "hole_masses_by_direction_mₑ": {"in the ab plane": 3.0, "along c": 3.1}, "hole_density_of_states_mass_mₑ": 3.3, "effective_density_of_valence_states_at_300_K_per_cm3": 1.5e+20, "valence_top_at": "Γ", "distance_to_the_next_valence_band_of_its_spin_eV": 0.0, "distance_to_the_valence_top_of_the_other_spin_eV": 0.6}, "ground_state": {"method": "r²SCAN+U", "program": "dft", "energy_above_hull_meV_per_atom": 0, "magnetic_order": "ferrimagnetic"}, "notes_on_the_results": {"notes": ["Two bands of one spin meet at the valence top, to within 5 meV."], "on_the_method": {"known_error": "We have no test on magnets or on bands as narrow as its holes', whose masses depend strongly on the functional and the U, and whose real carriers often hop as small polarons."}}, "run_times": {"this_property": ["r²SCAN+U single point with band energies, 5 runs (22 atoms, 6×6×6 k-mesh, spin-polarised): from 19 s (bands at 32 k-points) to 73 s (bands at 320 k-points) on 16 vCPUs (AMD EPYC), summing to 3.8 min.", "BoltzTraP2, band interpolation and Boltzmann transport (22 atoms, 4 bands, 313 irreducible k-points): 5 s on 4 vCPUs (AMD EPYC).", "Together these used 61 vCPU-minutes."]}}